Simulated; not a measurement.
{"step": "SiH4* → SiH3* + H*", "covered_by": "F*, 30 in the cell, or 19.6 a nm²", "face": "TaSi₂(10-12)", "about": "Part of a network of reactions for the thermal atomic layer deposition of TaSi2 on itself. The slab was cut from the crystal at rev-vdW-DF2's lattice (a = 4.800, c = 6.586 Å), and is 7.6 Å thick, with its lowest 52% of atoms held and Si outermost. In rev-vdW-DF2 it had the lowest surface energy of 24 endings of 6 low-index faces that aren't polar, each in its smallest cell, at chemical potentials midway between those of the film's equilibria with its two neighbouring solids. In rev-vdW-DF2's tests of this slab with Cl, CO and an adatom, a finer k-mesh than the energies' moved an energy of adsorption by up to 0.009 eV (0.6%), a wider cell (where the site was the same) by 0.01 eV (0.7%), and more held layers by 0.06 eV (3.8%), where the percentages are of those energies' mean size.", "method": "Plane-wave PAW DFT in our DFT code. rev-vdW-DF2 made the structures and vibrations, from starts that learned potentials proposed, and r²SCAN+rVV10, optB88-vdW and RPBE are single points on those structures. optB88-vdW is close kin to rev-vdW-DF2, so their agreement shows little. RPBE has no dispersion, so it binds large fragments too weakly, to the slab and to each other. A star marks what is adsorbed. Energies are electronic, with no zero-point energy unless they say so. PET-MAD ran with D3 dispersion. The slab is Ta27Si60, with its lowest 45 atoms held, in a cell of 1.53 nm² by 27.5 Å, with a dipole correction. Its k-mesh is 2×2 shifted for structures and 3×3 shifted for energies, which are extrapolated from a Gaussian smearing of 0.2 eV. Each energy had a search for lower electronic states. rev-vdW-DF2's also tested for a magnet, and the other methods have spin only where it found one. In a bond or a structure the slab's atoms are marked (s) and the layer's (l), and z is from the slab's highest atom under the layer alone. Atoms count as bonded within 1.22 times the sum of their covalent radii plus 0.1 Å, and hollows of different stacking aren't told apart. Wavenumbers are with the slab held still, so by the reduced mass the stretch of a bond to one of its atoms is too low, by up to about half where that atom is much the lighter. The layer is held still too, so the stretch of a heavy atom's bond to one of its light atoms can be several times too low. The layer's copies are spectators, and whatever the equation names is added to them. Every structure has that same count, which stay whole on the slab but are arranged anew, and its energy is taken against the layer alone, as its own search arranged it, which needn't be the lowest way. What is added can squeeze the spectators into the rest of a small cell, which can cost more than on a wide face at this coverage. Only a metal atom that is added, bare or in a complex, may bond to spectators, and not if one of its ligands is their like. Any other bond to one counts as another species, and so as another step. Whether such a layer would form, or last at a process's temperature, isn't tested here. Each reactant and product is at its lowest found, in a cell of its own with the whole layer. But SiH4* was sought by landing the free molecule, so a lower form may lie behind a barrier. A path may pass through such a form, and the values still count from the given one.", "the_layer_alone_in_rev-vdW-DF2": {"copies_by_their_bonds": {"F to 1 Si": 17, "F to 1 Si and 1 Ta": 13}, "it_rebuilds_the_face": "It moves atoms of the slab by up to about 1.5 Å."}, "search": "The learned potential PET-MAD began 18 scans and 40 guesses with the bonds half made, tried tops in 112 further arrangements of the spectators, and refined the lowest. DFT tried 1 of its lowest paths, and a lower one may exist. Moves between sites, of the spectators too, are taken to be faster than the step.", "known_errors": ["Against 15 barriers of small molecules on Ru, Rh, Ir and NiAl, derived from measurements (three are those of functionals that match molecular beams, one of them RPBE), the mean absolute error was 0.41 eV (46% of the mean size) in rev-vdW-DF2, 0.50 (55%) in r²SCAN+rVV10, 0.35 (39%) in optB88-vdW and 0.16 (18%) in RPBE. On average rev-vdW-DF2 put the 7 from the gas 0.56 eV (77%) too low, the 5 splittings on the surface 0.29 eV (31%) too low and the 3 recombinations 0.28 eV (22%) too high. In rev-vdW-DF2, 29 differences between them of over 0.2 eV (0.87 on average) were 58% off, and 86% had the right sign. So rev-vdW-DF2 missed our pass mark (0.2 eV and 25%, with differences under 50% off and 85% right in sign). RPBE met it. Trends between faces are barely tested. No measured case had a halogen, a precursor or a large ligand, or was on Mo or a silicide.", "That check is of clean faces. Among spectators only two values were checked, water's binding among O on Ru and CO's barrier to burning among O on Rh (with 0.44 of a layer, against the measured 0.5), and the mean absolute error was 0.18 eV (20% of the mean size) in rev-vdW-DF2, 0.33 (37%) in r²SCAN+rVV10, 0.18 (21%) in optB88-vdW and 0.27 (30%) in RPBE. These are too few for a pass.", "A lower arrangement may exist. A fragment that is no step's reactant has seldom had such a start.", "Of 161 random states and tops on covered faces, a search twice as long from another seed found one lower by over 0.1 eV for 29 (18%), by 1.12 eV at most, and only a higher one for 25. It found one for 1 of the 2 that had none.", "In 14 random cases with no spin in the narrower cells, VASP's r²SCAN+rVV10 gave the saddles' heights over their two ends within 0.008 eV of this program's on average (1.0% of their mean size), and 0.04 eV at worst."], "outcome": "On the lowest proposed path DFT couldn't converge this step's saddle, so the barrier is only an estimate, which may be too high or too low. The top is no stationary point: DFT relaxed it with its reacting coordinates held where PET-MAD's path was highest, and with springs on any other bond within the adsorbate that was about to part. ", "top_above_the_free_molecule_eV": {"clean": {"rev-vdW-DF2": -0.76, "r²SCAN+rVV10": -0.85, "optB88-vdW": -0.58, "RPBE": -0.13}}, "in_rev-vdW-DF2": {"apart": {"H*": "H to 1 Si and 1 Ta"}, "at_the_top": {"bonds_to_the_slab_Å": {"Si1–Si(s)": [2.91], "H5–Si(s)": [1.51]}, "own_bonds_Å": {"Si1–H2": 1.49, "Si1–H3": 1.49, "Si1–H4": 1.48}, "bader_charge_e": -0.31, "bader_charges_e": {"Si1": 2.14, "H2": -0.61, "H3": -0.6, "H4": -0.62, "H5": -0.61}, "work_function_eV": {"the_layer_alone": 6.65, "with_it": 6.1}, "moment_of_the_cell_μB": 0.88, "wavenumbers_cm-1": "53 75 95 178 314 363 657 718 740 901 920 2003 2155 2208 2226", "to_the_nearest_spectators_Å": ["H5–F(l) 2.41", "H5–F(l) 2.57", "H3–F(l) 2.68"], "structure_Å": "Si1 0.00 0.00 2.26; H2 -1.46 0.27 2.18; H3 0.33 -1.44 2.43; H4 0.72 0.87 3.22; H5 0.54 2.10 1.02; Si(s) 1.30 1.29 0.00; F(l) 2.46 2.57 -0.35; F(l) -0.36 3.47 -0.97; F(l) -0.65 -3.38 0.85"}}, "notes": ["SiH4* has no energy on this layer, as no state was found in which both stay whole, with no bond between them that would count as another species.", "The two faces' tops are bound in unlike ways, so their difference includes a change of path."], "doubts": ["Some of these results are doubtful; see the notes after them."], "notes_on_the_results": {"doubts": ["H*, with the layer, moves an atom of the slab by about 1.9 Å, so it doesn't simply lie on the face as that was cut.", "In rev-vdW-DF2 1 of 3 starts of H* didn't stay as they were. The lowest of those moved an atom of the surface by 2.2 Å, 0.33 eV below the given state, which may be short-lived.", "The top, with the layer, moves an atom of the slab by about 1.51 Å, so it doesn't simply lie on the face as that was cut."]}, "run_times": ["a search for a fragment's layers with the learned potential PET-MAD (123 atoms): 4,101 s on 16 vCPUs (AMD EPYC).", "anneals by molecular dynamics, and relaxations with a learned potential, and not DFT (117 atoms): 103 s on one shared H100.", "relaxations with a learned potential, and not DFT (117 atoms): 5 s on one shared H100.", "rev-vdW-DF2 relaxation of a slab in our DFT code, 5 runs (117 atoms): 103 to 290 s each on 16 vCPUs (AMD EPYC).", "rev-vdW-DF2 single point on a slab in our DFT code, with a search for lower electronic states, 4 runs (117 to 122 atoms): 47 to 693 s each on 16 vCPUs (AMD EPYC).", "a search for a fragment's poses with the learned potential PET-MAD (92 atoms): 251 s on 16 vCPUs (AMD EPYC).", "a search for a step's saddles with the learned potential PET-MAD, 2 runs (92 to 122 atoms): 328 to 2,000 s each on 16 vCPUs (AMD EPYC).", "a search for a fragment's poses among spectators with the learned potential PET-MAD (122 atoms): 1,259 s on 16 vCPUs (AMD EPYC).", "rev-vdW-DF2 search for a saddle and its ends in our DFT code, with the learned potential PET-MAD choosing the steps, 2 runs (122 atoms): 6,753 to 20,530 s each on 16 vCPUs (AMD EPYC, Intel Xeon).", "r²SCAN+rVV10 single point on a slab in our DFT code, with a search for lower electronic states (117 atoms): 708 s on 16 vCPUs (Intel Xeon).", "optB88-vdW single point on a slab in our DFT code, with a search for lower electronic states (117 atoms): 387 s on 16 vCPUs (Intel Xeon).", "RPBE single point on a slab in our DFT code, with a search for lower electronic states (117 atoms): 99 s on 16 vCPUs (AMD EPYC).", "r²SCAN+rVV10 single point on a slab in our DFT code, with a search for lower electronic states, 2 runs (122 atoms): 713 to 1,349 s each on 32 vCPUs (Intel Xeon).", "optB88-vdW single point on a slab in our DFT code, with a search for lower electronic states, 2 runs (122 atoms): 209 to 762 s each on 32 vCPUs (AMD EPYC, Intel Xeon).", "RPBE single point on a slab in our DFT code, with a search for lower electronic states, 2 runs (122 atoms): 205 to 247 s each on 32 vCPUs (AMD EPYC, Intel Xeon).", "rev-vdW-DF2 force constants of an adsorbate by finite differences in our DFT code, 2 runs (122 atoms): 734 to 2,398 s each on 16 vCPUs (AMD EPYC, Intel Xeon).", "rev-vdW-DF2 single point on a slab in our DFT code, with a search for lower electronic states (122 atoms): 1,072 s on 32 vCPUs (Intel Xeon)."]}